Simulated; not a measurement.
{"formula": "NpSeBr", "space_group": "Pmmn", "property": "band gap", "method": {"name": "HSE06, without phonons or spin–orbit coupling", "program": "dft", "known_error": "We have no test on such magnets, and in our tests on four magnetic dioxides of actinides HSE06 missed the measured gap by 0.3 eV on average."}, "notes": ["Whether the gap is direct is judged in the zone of the magnetic cell, which is twice as large as the crystal's primitive cell and folds its bands.", "Spin–orbit coupling, which is left out, splits a partly filled f shell, and may change this gap markedly.", "The remaining notes are on the crystal's structure and ground state.", "A partly filled 5f shell has several states in r²SCAN, and a calculation can end in one that is up to 0.1 eV per atom above the lowest, with another gap and another ranking of the magnetic orders.", "The ground state's moments on neptunium are the spins alone, without the orbital moments that spin–orbit coupling brings. The real moments on neptunium, and their order, may be quite different, or they may vanish.", "r²SCAN puts the filled 5f levels of neptunium too high and the empty ones too low, so the real gap may be much wider than r²SCAN's.", "r²SCAN+rVV10 can choose the wrong magnetic order, or give one to a crystal that really has none."], "caution": "The crystal's structure or ground state is in some doubt; see the notes after the results.", "values": {"band_gap_eV": 2.38, "gap_type": "direct", "least_direct_gap_eV": 2.38, "band_gap_with_spin_orbit_eV": null}, "structure": {"origin_choice": 2, "cell": {"a": 4.361, "b": 5.731, "c": 7.815}, "sites": [["Np", "2a", 0.25, 0.25, 0.1619], ["Se", "2b", 0.25, 0.75, 0.0928], ["Br", "2b", 0.25, 0.75, 0.5912]], "relaxed_in": "r²SCAN+rVV10", "starting_structure": "a calculated one from the Alexandria database"}, "ground_state": {"method": "r²SCAN+rVV10", "program": "dft", "energy_above_hull_meV_per_atom": 63, "band_gap_eV": 1.23, "band_gap_with_spin_orbit_eV": 1.08, "magnetic_order": "antiferromagnetic", "kind_of_order_is_decided_in_this_method": false}, "notes_on_the_results": {"notes": ["HSE06 with spin–orbit coupling isn't set up here for magnets. The change that the coupling makes in r²SCAN+rVV10 would leave a gap of 2.24 eV, but what it does to this partly filled shell there needn't hold in HSE06.", "The remaining notes are on the crystal's structure and ground state.", "Its orders lie further apart than couplings of spins could put them, mostly by their fillings of the 5f orbitals, so the order is in doubt."]}, "run_times": {"this_property": ["HSE06 single point with band energies, 2 runs (12 atoms, 24 k-points, bands at 5 k-points, spin-polarised): 13 to 24 min each on 16 vCPUs (Intel Xeon).", "PBEsol+U single point, with its SCF unconverged (12 atoms, 8 k-points, spin-polarised): 3.2 min on 4 vCPUs (Intel Xeon).", "PBEsol+U single point, 2 runs (12 atoms, 8 k-points, spin-polarised): 33 s to 2.5 min each on 4 vCPUs (Intel Xeon).", "PBEsol+U search for the lowest filling of the orbitals (12 atoms, 8 k-points, spin-polarised, light settings): 3.7 min on 4 vCPUs (Intel Xeon).", "Together these used 10 vCPU-hours."]}}